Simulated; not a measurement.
{"formula": "Li2CoGaF8", "space_group": "Cmmm", "property": "magnetic ordering temperature, exchange couplings and magnons", "method": {"name": "r²SCAN+U (U = 2.3 eV on Co) fit to collinear orders' energies, with a classical Monte Carlo", "program": "The DFT code and UppASD 6.0.2", "known_error": "On oxides and fluorides with a U it was mostly too low, and came within a quarter of the measured ordering temperature for 7 of 9 in our first test but only 1 of 11 in a second, where it gave 0.1 to 2 times the measured one, and it was far too high for a ferromagnetic iodide."}, "notes": ["The couplings are from the energies of collinear orders, with the relaxed crystal held. 10 runs were made, in cells of up to 24 atoms. The k-meshes have 36 to 45 points.", "They are fitted to E = −Σ J e·e over pairs of unit vectors, so a positive J favours parallel spins. There are 5 couplings, out to 8.7 Å, which take in those of longer bonds. The fit has no separate term for one bond within that reach, at 6.60 Å, so its coupling is either missing or taken in by others. They have as many terms as there are energies, so nothing tests the fit.", "The Curie–Weiss temperature is much rougher than an ordering temperature, and can have the wrong sign where couplings compete.", "A coupling's neighbours are the number of such pairs that an atom of its first site has, on average.", "With the same couplings, quantum spins S would have mean-field and Curie–Weiss temperatures (S + 1)/S times as large as these classical ones.", "With a U the couplings and magnons may still be too strong. Classical spins order too low, which can hide that in the temperature.", "The remaining notes are on the crystal's structure and ground state.", "In our tests on five chlorides and bromides, the gap in r²SCAN with a U was up to 1.5 eV too narrow. We have tested no fluoride, whose gap may be several eV too narrow.", "r²SCAN+U can choose the wrong magnetic order, or give one to a crystal that really has none."], "caution": "Some of these results are doubtful; see the notes after them.", "values": {"neel_temperature_K": null, "mean_field_temperature_K": 10, "curie_weiss_temperature_K": -9.4, "model_keeps_the_order": true, "magnon_bandwidth_meV": 1.3, "fastest_magnon_speed_km_per_s": 1.1, "mean_spins_with_what_they_induce_μB": {"Co": 4.0}, "chief_couplings": [{"pair": "Co–Co", "distance_Å": 4.56, "neighbours": 4, "spins": "half opposed", "J_meV": 0.04}, {"pair": "Co–Co", "distance_Å": 6.03, "neighbours": 2, "spins": "opposed", "J_meV": -0.24}, {"pair": "Co–Co", "distance_Å": 6.3, "neighbours": 2, "spins": "opposed", "J_meV": -1.05}, {"pair": "Co–Co", "distance_Å": 7.56, "neighbours": 8, "spins": "half opposed", "J_meV": 0.0}, {"pair": "Co–Co", "distance_Å": 8.72, "neighbours": 4, "spins": "parallel", "J_meV": 0.0}]}, "structure": {"cell": {"a": 6.301, "b": 6.601, "c": 6.027}, "sites": [["Li", "4k", 0, 0, 0.2582], ["Co", "2b", 0.5, 0, 0], ["Ga", "2c", 0.5, 0, 0.5], ["F", "4g", 0.2108, 0, 0], ["F", "4h", 0.2086, 0, 0.5], ["F", "8n", 0, 0.3096, 0.2552]], "relaxed_in": "r²SCAN+U (U = 2.3 eV on Co)", "starting_structure": "a calculated one from the Alexandria database"}, "ground_state": {"method": "r²SCAN+U", "program": "dft", "energy_above_hull_meV_per_atom": 1, "magnetic_order": "antiferromagnetic"}, "notes_on_the_results": {"notes": ["All of one atom's couplings add up to: Co +2.59 meV. In such a sum each counts as positive where it favours this order. In the model, parallel spins lie 2.5 meV per spin above this order, with the structure held.", "In the model this order is stable against every small turn, so no spiral, canting or other order lies lower.", "In a classical Monte Carlo (UppASD) it orders at 2.9 K, against 10 K in mean field. In one direction the order has next to no stiffness, so the Monte Carlo's figure depends much on the shape of the sample that was simulated, and isn't given as a value.", "The magnons are from linear spin-wave theory without anisotropy. The long waves' speed in the slowest direction couldn't be settled."]}, "run_times": {"this_property": ["r²SCAN+U single point, 2 runs (24 atoms, 45 k-points, spin-polarised): 8 to 9 s each on 16 vCPUs (Intel Xeon).", "r²SCAN+U single point, 8 runs (24 atoms, 36 k-points, spin-polarised): 24 to 45 s each on 4 vCPUs (Intel Xeon), summing to 5.0 min.", "UppASD, classical Heisenberg Monte Carlo temperature scan with the model's ground state and spin waves (2 spins and 20 couplings per cell, supercells of some thousands of spins): 38 s on 16 vCPUs (Intel Xeon).", "Together these used 35 vCPU-minutes."]}}